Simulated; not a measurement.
{"formula": "Sc3AuGa3", "space_group": "Imm2", "property": "magnetic moments under pressure", "method": {"name": "r²SCAN, from cells of slightly less and more volume with the shape and atoms relaxed, at 0 K", "program": "dft", "known_error": "In our tests of r²SCAN on three strongly magnetic metals, the net moment's fall with pressure was within 12% of the measured one in two of them, but three times too small in YFe₂, and in 29 crystals whose d ln m/d ln V was 1 or more, another meta-GGA found no magnetic order in half, and typically differed by a factor of two in the rest."}, "notes": ["The values leave out spin–orbit coupling."], "caution": "The crystal's structure or ground state is in some doubt; see the notes after the results.", "values": {"log_moment_slope_with_log_volume": -3.55, "hydrostatic_bulk_modulus_GPa": 85.8}, "structure": {"cell": {"a": 3.399, "b": 4.248, "c": 18.407}, "sites": [["Sc", "2a", 0, 0, 0], ["Sc", "2a", 0, 0, 0.3906], ["Sc", "2b", 0, 0.5, 0.1947], ["Au", "2b", 0, 0.5, 0.7635], ["Ga", "2a", 0, 0, 0.5492], ["Ga", "2a", 0, 0, 0.8451], ["Ga", "2b", 0, 0.5, 0.627]], "relaxed_in": "r²SCAN", "starting_structure": "a calculated one from the Alexandria database"}, "ground_state": {"method": "r²SCAN", "program": "dft", "energy_above_hull_meV_per_atom": 48, "magnetic_order": "ferromagnetic", "kind_of_order_is_decided_in_this_method": false}, "notes_on_the_results": {"notes": ["With 2% less and more volume (steps of 0.02 in ln V), and the shape and atoms relaxed, in the same magnetic order, the pressure changes by +1.78 and −1.65 GPa, which is a bulk modulus of 85.8 GPa. Each 1% of volume changes a by 0.63%, b by 0.19% and c by 0.18%.", "The integral of the spin density's size, which is 0.10 μB per atom, changes by +8.11% when squeezed and by −6.11% when stretched, so d ln m/d ln V is −3.55. The net moment changes by +0.051 and −0.038 μB per formula unit.", "The remaining notes are on the crystal's structure and ground state.", "The magnetic order is undecided, since the lowest states are too close to rank with confidence. DFT often gives a metal weak moments that the real one lacks, so this one's may not be real."]}, "run_times": {"this_property": ["r²SCAN relaxation in a fixed cell, 8 runs (7 atoms, 640 k-points, spin-polarised): from 18 s (1 step) to 85 s (4 steps) on 16 vCPUs, summing to 5.4 min."]}}